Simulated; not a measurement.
{"formula": "LaCrO4", "space_group": "P2_1/c", "property": "infrared spectrum", "method": {"name": "r²SCAN+U (U = 1 eV on Cr), from the harmonic vibrations at Γ and the Born charges, with those charges from Berry phases, and with the electronic permittivity in HSE06", "program": "dft", "known_error": "In our tests of r²SCAN on 200 measured infrared and Raman lines of 41 crystals, half of the frequencies were within 1.6% and nine in ten within 7%, soft ones worst, but no intensity was compared with a measurement; none of those tests was on a magnet."}, "notes": ["In our tests HSE06's electronic permittivity was 5% below the measured one in MnO, and 7 to 25% below PBEsol+U's in four oxides.", "By symmetry, the optical modes are 18Ag + 18Bg, seen in Raman spectra alone; and 17Au + 16Bu, seen in infrared spectra alone.", "Only a few kinds of bond are examined in naming a mode's motion, so it may also stretch others.", "The lines are at their harmonic, transverse frequencies. Stability away from Γ wasn't calculated. Intensities are areas, averaged over directions and for a mole of the formula as it's written. A relative one has the largest as 100, and is null where symmetry forbids the line. Brackets give the direction of the field that is absorbed. Only the main shares of the kinetic energy are given.", "The remaining notes are on the crystal's structure and ground state.", "r²SCAN+U can choose the wrong magnetic order, or give one to a crystal that really has none."], "caution": "The crystal's structure or ground state is in some doubt; see the notes after the results.", "values": {"infrared_active_lines": 33, "strongest_line_cm-1": 710, "its_intensity_km_per_mol": 1255, "total_intensity_km_per_mol": 5726, "highest_polar_longitudinal_frequency_cm-1": 940, "lines": [{"frequency_cm-1": 67, "symmetry": "Bg", "relative_intensity": null, "raman_active": true, "kinetic_energy": "La 74%, O 18%"}, {"frequency_cm-1": 74, "symmetry": "Ag", "relative_intensity": null, "raman_active": true, "kinetic_energy": "La 78%"}, {"frequency_cm-1": 79, "symmetry": "Au (∥ b)", "relative_intensity": 0, "raman_active": false, "kinetic_energy": "La 77%"}, {"frequency_cm-1": 88, "symmetry": "Ag", "relative_intensity": null, "raman_active": true, "kinetic_energy": "La 74%"}, {"frequency_cm-1": 92, "symmetry": "Bu (⊥ b)", "relative_intensity": 2, "raman_active": false, "kinetic_energy": "La 65%, O 18%, Cr 16%"}, {"frequency_cm-1": 97, "symmetry": "Bg", "relative_intensity": null, "raman_active": true, "kinetic_energy": "O 52%, La 25%, Cr 24%"}, {"frequency_cm-1": 102, "symmetry": "Ag", "relative_intensity": null, "raman_active": true, "kinetic_energy": "La 79%, O 18%"}, {"frequency_cm-1": 104, "symmetry": "Au (∥ b)", "relative_intensity": 0, "raman_active": false, "kinetic_energy": "La 86%"}, {"frequency_cm-1": 113, "symmetry": "Bg", "relative_intensity": null, "raman_active": true, "kinetic_energy": "La 79%"}, {"frequency_cm-1": 118, "symmetry": "Bg", "relative_intensity": null, "raman_active": true, "kinetic_energy": "La 71%, O 23%"}, {"frequency_cm-1": 126, "symmetry": "Bu (⊥ b)", "relative_intensity": 13, "raman_active": false, "kinetic_energy": "O 58%, La 26%, Cr 17%"}, {"frequency_cm-1": 129, "symmetry": "Au (∥ b)", "relative_intensity": 3, "raman_active": false, "kinetic_energy": "O 64%, Cr 28%", "motion": "shifts CrO₄ groups"}, {"frequency_cm-1": 132, "symmetry": "Ag", "relative_intensity": null, "raman_active": true, "kinetic_energy": "O 64%, La 19%, Cr 17%"}, {"frequency_cm-1": 144, "symmetry": "Ag", "relative_intensity": null, "raman_active": true, "kinetic_energy": "O 56%, Cr 28%, La 17%"}, {"frequency_cm-1": 151, "symmetry": "Bu (⊥ b)", "relative_intensity": 5, "raman_active": false, "kinetic_energy": "O 81%", "motion": "turns CrO₄ groups"}, {"frequency_cm-1": 156, "symmetry": "Au (∥ b)", "relative_intensity": 0, "raman_active": false, "kinetic_energy": "O 66%, Cr 23%"}, {"frequency_cm-1": 156, "symmetry": "Ag", "relative_intensity": null, "raman_active": true, "kinetic_energy": "O 48%, Cr 40%", "motion": "shifts CrO₄ groups"}, {"frequency_cm-1": 161, "symmetry": "Bg", "relative_intensity": null, "raman_active": true, "kinetic_energy": "O 92%", "motion": "turns CrO₄ groups"}, {"frequency_cm-1": 164, "symmetry": "Au (∥ b)", "relative_intensity": 22, "raman_active": false, "kinetic_energy": "O 46%, La 36%, Cr 18%"}, {"frequency_cm-1": 166, "symmetry": "Bu (⊥ b)", "relative_intensity": 11, "raman_active": false, "kinetic_energy": "Cr 36%, O 36%, La 27%", "motion": "shifts CrO₄ groups"}, {"frequency_cm-1": 169, "symmetry": "Bu (⊥ b)", "relative_intensity": 28, "raman_active": false, "kinetic_energy": "La 46%, O 44%", "motion": "stretches La–O"}, {"frequency_cm-1": 180, "symmetry": "Bg", "relative_intensity": null, "raman_active": true, "kinetic_energy": "O 50%, Cr 40%", "motion": "shifts CrO₄ groups"}, {"frequency_cm-1": 188, "symmetry": "Ag", "relative_intensity": null, "raman_active": true, "kinetic_energy": "O 69%, Cr 26%"}, {"frequency_cm-1": 200, "symmetry": "Bg", "relative_intensity": null, "raman_active": true, "kinetic_energy": "O 49%, Cr 29%, La 21%", "motion": "stretches La–O"}, {"frequency_cm-1": 200, "symmetry": "Au (∥ b)", "relative_intensity": 0, "raman_active": false, "kinetic_energy": "O 66%, Cr 18%, La 15%"}, {"frequency_cm-1": 210, "symmetry": "Au (∥ b)", "relative_intensity": 0, "raman_active": false, "kinetic_energy": "O 82%", "motion": "turns CrO₄ groups"}, {"frequency_cm-1": 215, "symmetry": "Bu (⊥ b)", "relative_intensity": 5, "raman_active": false, "kinetic_energy": "O 83%", "motion": "turns CrO₄ groups"}, {"frequency_cm-1": 230, "symmetry": "Bg", "relative_intensity": null, "raman_active": true, "kinetic_energy": "O 76%, Cr 19%"}, {"frequency_cm-1": 231, "symmetry": "Ag", "relative_intensity": null, "raman_active": true, "kinetic_energy": "O 79%", "motion": "turns CrO₄ groups"}, {"frequency_cm-1": 242, "symmetry": "Bg", "relative_intensity": null, "raman_active": true, "kinetic_energy": "O 76%, Cr 16%", "motion": "turns CrO₄ groups"}, {"frequency_cm-1": 246, "symmetry": "Bu (⊥ b)", "relative_intensity": 3, "raman_active": false, "kinetic_energy": "O 91%"}, {"frequency_cm-1": 250, "symmetry": "Au (∥ b)", "relative_intensity": 2, "raman_active": false, "kinetic_energy": "O 87%"}, {"frequency_cm-1": 256, "symmetry": "Ag", "relative_intensity": null, "raman_active": true, "kinetic_energy": "O 97%", "motion": "turns CrO₄ groups"}, {"frequency_cm-1": 275, "symmetry": "Au (∥ b)", "relative_intensity": 6, "raman_active": false, "kinetic_energy": "O 81%, Cr 16%", "motion": "bends CrO₄ groups"}, {"frequency_cm-1": 287, "symmetry": "Bu (⊥ b)", "relative_intensity": 3, "raman_active": false, "kinetic_energy": "O 90%", "motion": "bends CrO₄ groups"}, {"frequency_cm-1": 291, "symmetry": "Bg", "relative_intensity": null, "raman_active": true, "kinetic_energy": "O 96%", "motion": "bends CrO₄ groups"}, {"frequency_cm-1": 292, "symmetry": "Au (∥ b)", "relative_intensity": 8, "raman_active": false, "kinetic_energy": "O 78%, Cr 21%", "motion": "bends CrO₄ groups"}, {"frequency_cm-1": 303, "symmetry": "Ag", "relative_intensity": null, "raman_active": true, "kinetic_energy": "O 80%, Cr 20%", "motion": "bends CrO₄ groups"}, {"frequency_cm-1": 330, "symmetry": "Bg", "relative_intensity": null, "raman_active": true, "kinetic_energy": "O 89%", "motion": "bends CrO₄ groups"}, {"frequency_cm-1": 333, "symmetry": "Ag", "relative_intensity": null, "raman_active": true, "kinetic_energy": "O 98%", "motion": "bends CrO₄ groups"}, {"frequency_cm-1": 351, "symmetry": "Bu (⊥ b)", "relative_intensity": 11, "raman_active": false, "kinetic_energy": "O 85%", "motion": "bends CrO₄ groups"}, {"frequency_cm-1": 356, "symmetry": "Au (∥ b)", "relative_intensity": 1, "raman_active": false, "kinetic_energy": "O 94%", "motion": "bends CrO₄ groups"}, {"frequency_cm-1": 363, "symmetry": "Ag", "relative_intensity": null, "raman_active": true, "kinetic_energy": "O 88%", "motion": "bends CrO₄ groups"}, {"frequency_cm-1": 372, "symmetry": "Ag", "relative_intensity": null, "raman_active": true, "kinetic_energy": "O 89%", "motion": "bends CrO₄ groups"}, {"frequency_cm-1": 373, "symmetry": "Bu (⊥ b)", "relative_intensity": 2, "raman_active": false, "kinetic_energy": "O 84%", "motion": "bends CrO₄ groups"}, {"frequency_cm-1": 386, "symmetry": "Au (∥ b)", "relative_intensity": 3, "raman_active": false, "kinetic_energy": "O 95%", "motion": "bends CrO₄ groups"}, {"frequency_cm-1": 388, "symmetry": "Bg", "relative_intensity": null, "raman_active": true, "kinetic_energy": "O 89%", "motion": "bends CrO₄ groups"}, {"frequency_cm-1": 412, "symmetry": "Bu (⊥ b)", "relative_intensity": 9, "raman_active": false, "kinetic_energy": "O 95%", "motion": "bends CrO₄ groups"}, {"frequency_cm-1": 417, "symmetry": "Bg", "relative_intensity": null, "raman_active": true, "kinetic_energy": "O 79%, Cr 21%", "motion": "bends CrO₄ groups"}, {"frequency_cm-1": 428, "symmetry": "Bu (⊥ b)", "relative_intensity": 14, "raman_active": false, "kinetic_energy": "O 72%, Cr 27%", "motion": "bends CrO₄ groups"}, {"frequency_cm-1": 432, "symmetry": "Ag", "relative_intensity": null, "raman_active": true, "kinetic_energy": "O 75%, Cr 23%", "motion": "bends CrO₄ groups"}, {"frequency_cm-1": 437, "symmetry": "Bg", "relative_intensity": null, "raman_active": true, "kinetic_energy": "O 94%", "motion": "bends CrO₄ groups"}, {"frequency_cm-1": 463, "symmetry": "Au (∥ b)", "relative_intensity": 1, "raman_active": false, "kinetic_energy": "O 80%, Cr 19%", "motion": "bends CrO₄ groups"}, {"frequency_cm-1": 710, "symmetry": "Au (∥ b)", "relative_intensity": 100, "raman_active": false, "kinetic_energy": "O 74%, Cr 26%", "motion": "stretches Cr–O antisymmetrically"}, {"frequency_cm-1": 729, "symmetry": "Ag", "relative_intensity": null, "raman_active": true, "kinetic_energy": "O 77%, Cr 23%", "motion": "stretches Cr–O antisymmetrically"}, {"frequency_cm-1": 740, "symmetry": "Bu (⊥ b)", "relative_intensity": 30, "raman_active": false, "kinetic_energy": "O 76%, Cr 24%", "motion": "stretches Cr–O antisymmetrically"}, {"frequency_cm-1": 760, "symmetry": "Bg", "relative_intensity": null, "raman_active": true, "kinetic_energy": "O 71%, Cr 29%", "motion": "stretches Cr–O antisymmetrically"}, {"frequency_cm-1": 790, "symmetry": "Ag", "relative_intensity": null, "raman_active": true, "kinetic_energy": "O 70%, Cr 30%", "motion": "stretches Cr–O antisymmetrically"}, {"frequency_cm-1": 793, "symmetry": "Bu (⊥ b)", "relative_intensity": 69, "raman_active": false, "kinetic_energy": "O 70%, Cr 30%", "motion": "stretches Cr–O antisymmetrically"}, {"frequency_cm-1": 803, "symmetry": "Au (∥ b)", "relative_intensity": 7, "raman_active": false, "kinetic_energy": "O 72%, Cr 28%", "motion": "stretches Cr–O antisymmetrically"}, {"frequency_cm-1": 817, "symmetry": "Ag", "relative_intensity": null, "raman_active": true, "kinetic_energy": "O 68%, Cr 32%", "motion": "stretches Cr–O antisymmetrically"}, {"frequency_cm-1": 818, "symmetry": "Bu (⊥ b)", "relative_intensity": 67, "raman_active": false, "kinetic_energy": "O 80%, Cr 20%", "motion": "stretches Cr–O"}, {"frequency_cm-1": 827, "symmetry": "Bg", "relative_intensity": null, "raman_active": true, "kinetic_energy": "O 83%, Cr 17%", "motion": "stretches Cr–O"}, {"frequency_cm-1": 832, "symmetry": "Au (∥ b)", "relative_intensity": 0, "raman_active": false, "kinetic_energy": "O 93%", "motion": "stretches Cr–O"}, {"frequency_cm-1": 839, "symmetry": "Bu (⊥ b)", "relative_intensity": 32, "raman_active": false, "kinetic_energy": "O 88%", "motion": "stretches Cr–O"}, {"frequency_cm-1": 848, "symmetry": "Bg", "relative_intensity": null, "raman_active": true, "kinetic_energy": "O 75%, Cr 25%", "motion": "stretches Cr–O antisymmetrically"}, {"frequency_cm-1": 862, "symmetry": "Ag", "relative_intensity": null, "raman_active": true, "kinetic_energy": "O 99%", "motion": "stretches Cr–O symmetrically"}, {"frequency_cm-1": 863, "symmetry": "Au (∥ b)", "relative_intensity": 0, "raman_active": false, "kinetic_energy": "O 72%, Cr 28%", "motion": "stretches Cr–O antisymmetrically"}, {"frequency_cm-1": 864, "symmetry": "Bg", "relative_intensity": null, "raman_active": true, "kinetic_energy": "O 81%, Cr 19%", "motion": "stretches Cr–O"}]}, "structure": {"cell": {"a": 6.687, "b": 7.224, "c": 8.348, "beta": 125.25}, "sites": [["La", "4e", 0.1793, 0.1566, 0.2819], ["Cr", "4e", 0.3101, 0.6659, 0.1962], ["O", "4e", 0.1005, 0.661, 0.6081], ["O", "4e", 0.181, 0.0004, 0.7543], ["O", "4e", 0.342, 0.6146, 0.0143], ["O", "4e", 0.3949, 0.2104, 0.1212]], "relaxed_in": "r²SCAN+U (U = 1 eV on Cr)", "starting_structure": "a calculated one from the Materials Project"}, "ground_state": {"method": "r²SCAN+U", "program": "dft", "energy_above_hull_meV_per_atom": 0, "magnetic_order": "ferromagnetic", "kind_of_order_is_decided_in_this_method": false}, "notes_on_the_results": {"notes": ["The Born charges, as means over directions and each element's atoms, are 4.67 for La, 4.00 for Cr and −2.17 for O. A line's dipole needn't follow from the mean Born charges, since their principal values run from −3.73 to −0.87 for O.", "The remaining notes are on the crystal's structure and ground state.", "The magnetic order is undecided, since the lowest states are too close to rank with confidence.", "In our tests on oxides of tetravalent or pentavalent Cr, so narrow a gap in r²SCAN with a U was typically a quarter of HSE06's. So it may be several times too narrow, though the only one that we could set against measurement was too wide."]}, "run_times": {"this_property": ["r²SCAN+U finite-difference Γ-point phonons with their ground state (24 atoms, 126 k-points, spin-polarised): 28 min on 16 vCPUs (AMD EPYC).", "r²SCAN+U single point with Berry-phase polarisation, 37 runs (24 atoms, 180 k-points, spin-polarised): 25 s to 4.3 min each on 16 vCPUs, summing to 84 min.", "HSE06 single point (24 atoms, 24 k-points, spin-polarised): 6.2 min on 16 vCPUs (AMD EPYC).", "HSE06 DFPT permittivity and Born charges with their ground state (24 atoms, 24 k-points, further k-points of its own for the field's response, spin-polarised): 14 min on 32 vCPUs (Intel Xeon).", "Together these used 39 vCPU-hours."]}}